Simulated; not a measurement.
{"formula": "GaN", "space_group": "P6_3mc", "property": "the elastic constants, and the bulk, shear and Young's moduli", "method": {"name": "small strains, starting from the crystal as relaxed in revPBE+D3", "program": "our DFT code", "run_in": "revPBE+D3", "as_run": ["Our DFT code strained the relaxed crystal, in revPBE+D3."], "in_general": "The cell is strained slightly along each independent direction, its atoms are relaxed, and the elastic constants are read from the stresses, in the ground state's own method and magnetic order. The moduli are Hill's means for a dense polycrystal at 0 K. They say how a perfect crystal gives at first, and nothing of when it yields or breaks. Our DFT code, VASP or ABINIT gives the forces and stresses, and our own scripts fit the constants to them. Outside our DFT code they also relax the atoms, and they correct VASP's stress for its cutoff."}, "notes": ["Our DFT code strained the relaxed crystal, in revPBE+D3."], "values": {"bulk_modulus_in_GPa": 181, "shear_modulus_in_GPa": 104, "Young's_modulus_in_GPa": 261}, "structure": {"cell": {"a": 3.192, "c": 5.203}, "sites": [["Ga", "2b", "1/3", "2/3", 0], ["N", "2b", "1/3", "2/3", 0.3766]], "relaxed_in": "revPBE+D3", "starting_structure": "a calculated one from the Materials Project"}, "notes_on_the_results": {"notes": ["Elastic constants in GPa (atoms relaxed under strains of about 1%, x along a and y in the plane of a and b): C₁₁ = 332, C₁₂ = 123, C₁₃ = 87.5, C₃₃ = 368, C₄₄ = 88.3.", "A polycrystal, by Hill's mean: bulk modulus 181 GPa, shear modulus 104 GPa, Young's modulus 261 GPa, Poisson's ratio 0.26."]}, "run_times": {"this_calculation": ["Our DFT code, revPBE+D3 relaxation in a fixed cell for the elastic constants, 4 runs (4 atoms, 486 k-points, 3 steps): 3 to 8 s each on 4 vCPUs (Intel Xeon), summing to 22 s."]}}